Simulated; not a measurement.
{"formula": "MnIBr", "space_group": "P2_1/c", "property": "one free layer's structure and bands, and the energy to peel it off the crystal", "method": {"name": "r²SCAN+U+rVV10 (U = 1.7 eV on Mn), with HSE06 for the gap that is marked so", "program": "dft", "known_error": "Layers with moments or a Hubbard U are all but untested against measurement, and in our tests of r²SCAN+rVV10 on others its exfoliation energies lay within the wide scatter of measurements for three crystals and 35% under the one measurement for a fourth, the gaps of 11 monolayers were on average a fifth narrower than tunnelling spectra give on a substrate (which itself narrows them), and the ionisation energies of three dichalcogenides were within 0.15 eV of the usual values on a substrate, so that with the narrow gaps their affinities came out 0.4 to 0.6 eV too large, while wide-gap BN's ionisation energy was 1.5 eV too small. Those tests were all without HSE06."}, "notes": ["X lies along the layer's a, and Y along its b.", "The layer's gap and levels depend on the Hubbard U, and on the program: in our tests on three such layers, two programs' gaps differed by 0.03 to 0.5 eV.", "The layer's other figures leave out spin–orbit coupling.", "The free layer keeps the order of spins that it has within the crystal, though the crystal as a whole is antiferromagnetic, and no other was tried.", "The shortest contact between the crystal's layers is I–I.", "The layer was relaxed with about 14 Å of vacuum between its images, keeping its symmetry, and wasn't tested for distortions or unstable vibrations. Its cell is converged to about 0.3% by its stress, with any steps made between relaxations in fixed cells.", "The space group and the ground state are the bulk crystal's, as are the sizes of the errors in the later notes, though their warnings about the method hold for the layer too.", "The remaining notes are on the crystal's structure and ground state.", "In our tests on five chlorides and bromides, the gap in r²SCAN with a U was up to 1.5 eV too narrow.", "r²SCAN+U+rVV10 can choose the wrong magnetic order, or give one to a crystal that really has none."], "caution": "Some of these results are doubtful; see the notes after them.", "values": {"exfoliation_energy_meV_per_Å2": 11.9, "exfoliation_energy_meV_per_atom": 55, "layer_band_gap_eV": 3.11, "layer_gap_is_direct": false, "layer_least_direct_gap_within_one_spin_eV": 3.78, "layer_valence_top_at": "Γ", "layer_conduction_bottom_at": "X", "layer_band_gap_hse06_eV": 3.62, "layer_band_gap_with_spin_orbit_eV": 2.89, "layer_ionisation_energy_eV": 6.41, "layer_electron_affinity_eV": 3.3, "layer_magnetic_order": "ferromagnetic", "layer_net_moment_μB_per_formula_unit": 5.0, "layer_thickness_between_outermost_nuclei_Å": 3.5, "layer_strain_when_freed_percent": 0.0, "layer_spacing_in_the_crystal_Å": 6.68, "shortest_contact_between_layers_Å": 4.01}, "structure": {"free_layer": {"layer_group_in_its_standard_setting": "p2_1/b11", "cell": {"a": 6.942, "b": 7.987, "gamma": 90.0}, "columns": ["element", "x", "y", "height_Å", "moment_within_its_sphere_μB"], "atoms": [["Mn", 0.2435, 0.3744, -0.028, 4.57], ["Mn", 0.7435, 0.1256, -0.028, 4.57], ["Mn", 0.2565, 0.8744, 0.028, 4.57], ["Mn", 0.7565, 0.6256, 0.028, 4.57], ["I", 0.0819, 0.118, -1.751, 0.06], ["I", 0.5819, 0.382, -1.751, 0.06], ["I", 0.4181, 0.618, 1.751, 0.06], ["I", 0.9181, 0.882, 1.751, 0.06], ["Br", 0.0847, 0.6297, -1.436, 0.07], ["Br", 0.5847, 0.8703, -1.436, 0.07], ["Br", 0.4153, 0.1297, 1.436, 0.07], ["Br", 0.9153, 0.3703, 1.436, 0.07]], "relaxed_in": "r²SCAN+U+rVV10 (U = 1.7 eV on Mn)"}, "bulk_crystal": {"cell": {"a": 6.682, "b": 7.987, "c": 6.942, "beta": 92.1}, "sites": [["Mn", "4e", 0.0013, 0.1248, 0.2436], ["I", "4e", 0.2588, 0.1214, 0.5915], ["Br", "4e", 0.2182, 0.6288, 0.5914]], "relaxed_in": "r²SCAN+U+rVV10 (U = 1.7 eV on Mn)", "starting_structure": "a calculated one from the Alexandria database"}}, "ground_state": {"method": "r²SCAN+U+rVV10", "program": "dft", "energy_above_hull_meV_per_atom": 8, "magnetic_order": "antiferromagnetic"}, "notes_on_the_results": {"notes": ["The edges of the layer's gap belong to opposite spins.", "Where the edges lie is less sure than the gap, since other valleys may come close.", "In HSE06, by the DFT code, at the same positions and without spin–orbit coupling, the layer's gap is 3.62 eV. The crystal's gap in HSE06 is 3.58 eV.", "In the DFT code's r²SCAN+U+rVV10, the layer's gap is 2.89 eV with spin–orbit coupling and 3.11 eV without. The run with the coupling was started with the spins along the layer's normal."]}, "run_times": {"this_property": ["r²SCAN+U+rVV10 single point, 7 runs (24 atoms, 24 k-points, spin-polarised): 18 to 55 s each on 16 vCPUs (Intel Xeon), summing to 4.8 min.", "r²SCAN+U+rVV10 single point, 2 runs (12 atoms, 12 k-points, spin-polarised, cell with vacuum): 50 to 65 s each on 4 vCPUs (Intel Xeon).", "r²SCAN+U+rVV10 relaxation in a fixed cell, 3 runs (12 atoms, 12 k-points, spin-polarised, cell with vacuum, 4 steps): 23 to 39 s each on 16 vCPUs (Intel Xeon), summing to 91 s.", "r²SCAN+U+rVV10 single point with band energies, 7 runs (12 atoms, spin-polarised, cell with vacuum): from 21 s (8 k-points, bands at 16 k-points) to 81 s (12 k-points, bands at 53 k-points) on 16 vCPUs (Intel Xeon), summing to 5.1 min.", "HSE06 single point with band energies, 2 runs (spin-polarised): 29 s (24 atoms, 8 k-points, bands at 1 k-point) and 91 s (12 atoms, 9 k-points, bands at 5 k-points, cell with vacuum) on 32 vCPUs (Intel Xeon).", "r²SCAN+U+rVV10+SOC single point with band energies, 2 runs (12 atoms, 8 k-points, cell with vacuum): 40 s (with a search for the band edges over many further k-points) and 66 s (bands at 16 k-points) on 16 vCPUs (Intel Xeon).", "Together these used 4.7 vCPU-hours."]}}